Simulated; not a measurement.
{"formula": "La2InRhO6", "space_group": "P2_1/c", "property": "effective masses", "method": {"name": "r²SCAN without spin–orbit coupling or phonons, as the bare bands' conductivity masses, averaged over each edge's carriers at 300 K", "program": "The DFT code and BoltzTraP2 26.3.1", "known_error": "We have no test on the edges of a gap that may lie between d levels, whose masses depend strongly on the functional."}, "notes": ["A carrier's mass is the harmonic mean over directions.", "The distance to the next band is the least at one k-point, among the states within 0.1 eV of the edge.", "Spin–orbit coupling on its heavy atoms can change the masses markedly.", "Coordinates of k are in the reciprocal axes of the conventional cell.", "The remaining notes are on the crystal's structure and ground state.", "The gap of an oxide of Zn, Cd, In or tetravalent Sn in r²SCAN is often half the real one."], "caution": "Some of these results are doubtful; see the notes after them.", "values": {"electron_mass_mₑ": 1.4, "electron_masses_by_direction_mₑ": {"along b": 1.3, "at 20° from [101]": 1.4, "at 15° from [10−1]": 1.6}, "electron_density_of_states_mass_mₑ": 2.9, "effective_density_of_conduction_states_at_300_K_per_cm3": 1.3e+20, "conduction_bottom_at": "zone-boundary point k = (0.5, 0.5, −0.5)", "distance_to_the_next_conduction_band_eV": 0.0, "hole_mass_mₑ": 2.5, "hole_masses_by_direction_mₑ": {"along b": 2.2, "along a": 2.5, "normal to the ab plane": 3.0}, "hole_density_of_states_mass_mₑ": 3.9, "effective_density_of_valence_states_at_300_K_per_cm3": 1.9e+20, "valence_top_at": "zone-boundary point k = (0.5, 0.5, −0.5)", "distance_to_the_next_valence_band_eV": 0.0}, "structure": {"cell": {"a": 5.643, "b": 5.835, "c": 9.778, "beta": 124.56}, "sites": [["La", "4e", 0.2655, 0.0552, 0.7503], ["In", "2a", 0, 0, 0], ["Rh", "2d", 0.5, 0, 0.5], ["O", "4e", 0.1543, 0.0326, 0.2562], ["O", "4e", 0.257, 0.698, 0.0524], ["O", "4e", 0.3612, 0.2071, 0.0543]], "relaxed_in": "r²SCAN", "starting_structure": "a calculated one from the Alexandria database"}, "ground_state": {"method": "r²SCAN", "program": "dft", "energy_above_hull_meV_per_atom": 13, "magnetic_order": "none"}, "notes_on_the_results": {"notes": ["Two bands meet at the conduction bottom.", "Two bands meet at the valence top.", "The gap of these bands, 1.71 eV, is well under HSE06's with spin–orbit coupling, 3.04, but HSE06 can overstate the gaps of such compounds, so either may be the nearer."]}, "run_times": {"this_property": ["r²SCAN single point with band energies, 5 runs (20 atoms, 36 k-points): from 11 s (bands at 63 k-points) to 29 s (bands at 320 k-points) on 16 vCPUs (AMD EPYC), summing to 1.8 min.", "BoltzTraP2, band interpolation and Boltzmann transport (20 atoms, 8 bands, 568 irreducible k-points): 6 s on 4 vCPUs (Intel Xeon).", "Together these used 29 vCPU-minutes."]}}